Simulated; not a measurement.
{"series": "Crystals in P2_13 with 4 Ba, 4 Pt and 4 X in the primitive cell: Hall coefficients", "what_changes": "the element X, and at times its site or the structure's type", "about": "These values are gathered from the members' own records, and the series may have further members that aren't given here. A pair of members is compared in the methods that have both. The methods disagree on it if two put it in opposite orders, each by more than any stated margin, and it's otherwise too close to tell if one is within that margin. Signs are counted likewise. A percentage is null where the mean size is within the margin. Agreement between methods doesn't show that they're right.", "quantities": [{"quantity": "the mean weak-field Hall coefficient at 295 K, for equal mean free paths, in 1e-10 m³/C", "methods_and_checks": ["Plane-wave PAW DFT, on perfect crystals at zero pressure, some of which may really be disordered, or stable only at another pressure or temperature. The main method is r²SCAN. Every method takes the main one's 0 K lattice. The transport is semiclassical, and the scattering isn't calculated: all states are assumed to have equal paths. The mean is a third of the Hall tensor's trace, and is negative for electrons. Our Hall coefficients missed their lab check, which was fixed beforehand for equal paths. In 15 nonmagnetic compounds at room temperature, two of them silicides and none an aluminide, the main method's differed from the measured ones by a median 59%, with one sign wrong, and 5 of 14 elements' signs were wrong too. For equal times the compounds' differed by 57%, with no sign wrong. With the phonons' own scattering they differed by 39%, with no sign wrong, in the 14 that gave a value. Most of the measurements are of films or were read off figures, and three doubtful ones were left out. Other studies of three of our worst misses, which we looked for only afterwards, differ from those used by up to tenfold and lie nearer to ours, so these figures may overstate our errors up to twofold."], "members": [{"member": "BaPtSi (P2_13)", "r²SCAN": 13.5, "PBEsol": 13.8, "LAK": 13.5, "HSE06": 14.2, "r²SCAN with spin–orbit coupling": 13.4}, {"member": "BaPtP (P2_13)", "note": "In HSE06 the program warned of a possible lower state, with a gap or unpaired spins, though true metals can get that warning too. None was searched for. The mean Hall coefficient's sign depends on the scattering: r²SCAN's for equal paths is the opposite of that for equal times, and so may be wrong.", "r²SCAN": 21.6, "PBEsol": 20.3, "LAK": 21.6, "HSE06": 28.7, "r²SCAN with spin–orbit coupling": 16.6}, {"member": "BaPtAs (P2_13)", "note": "Dispersion may matter to its structure, and was left out, so any weakly bound layers or chains may lie too far apart. The mean Hall coefficient's sign depends on the scattering: r²SCAN's for equal paths is the opposite of that for equal times, and so may be wrong.", "r²SCAN": 31.0, "PBEsol": 28.9, "LAK": 29.8, "HSE06": 42.3, "r²SCAN with spin–orbit coupling": 29.0}], "agreement": {"margin": 0.05, "all methods": {"on_each_member's_sign": {"agree": 3, "disagree": 0}, "on_each_pair's_order": {"agree": 3, "disagree": 0}}, "PBEsol against r²SCAN": {"on_each_member's_sign": {"agree": 3, "disagree": 0}, "on_each_pair's_order": {"agree": 3, "disagree": 0}, "mean_difference": -1.03, "mean_absolute_difference_as_percent_of_the_mean_size": 5.6, "mean_absolute_difference_in_changes_between_members_as_percent_of_their_mean_size": 13.7}, "LAK against r²SCAN": {"on_each_member's_sign": {"agree": 3, "disagree": 0}, "on_each_pair's_order": {"agree": 3, "disagree": 0}, "mean_difference": -0.4, "mean_absolute_difference_as_percent_of_the_mean_size": 1.8, "mean_absolute_difference_in_changes_between_members_as_percent_of_their_mean_size": 6.9}, "HSE06 against r²SCAN": {"on_each_member's_sign": {"agree": 3, "disagree": 0}, "on_each_pair's_order": {"agree": 3, "disagree": 0}, "mean_difference": 6.37, "mean_absolute_difference_as_percent_of_the_mean_size": 28.9, "mean_absolute_difference_in_changes_between_members_as_percent_of_their_mean_size": 60.6}, "r²SCAN with spin–orbit coupling against r²SCAN": {"on_each_member's_sign": {"agree": 3, "disagree": 0}, "on_each_pair's_order": {"agree": 3, "disagree": 0}, "mean_difference": -2.37, "mean_absolute_difference_as_percent_of_the_mean_size": 10.7, "mean_absolute_difference_in_changes_between_members_as_percent_of_their_mean_size": 28.0}}}, {"quantity": "the mean weak-field Hall coefficient at 295 K, for equal relaxation times, in 1e-10 m³/C", "methods_and_checks": ["Plane-wave PAW DFT, on perfect crystals at zero pressure, some of which may really be disordered, or stable only at another pressure or temperature. The main method is r²SCAN. Every method takes the main one's 0 K lattice. The transport is semiclassical, and the scattering isn't calculated: all states are assumed to have equal times. The mean is a third of the Hall tensor's trace, and is negative for electrons. Our Hall coefficients missed their lab check, which was fixed beforehand for equal paths. In 15 nonmagnetic compounds at room temperature, two of them silicides and none an aluminide, the main method's differed from the measured ones by a median 59%, with one sign wrong, and 5 of 14 elements' signs were wrong too. For equal times the compounds' differed by 57%, with no sign wrong. With the phonons' own scattering they differed by 39%, with no sign wrong, in the 14 that gave a value. Most of the measurements are of films or were read off figures, and three doubtful ones were left out. Other studies of three of our worst misses, which we looked for only afterwards, differ from those used by up to tenfold and lie nearer to ours, so these figures may overstate our errors up to twofold."], "members": [{"member": "BaPtSi (P2_13)", "r²SCAN": 12.8, "PBEsol": 13.6, "LAK": 12.7, "HSE06": 10.8, "r²SCAN with spin–orbit coupling": 10.6}, {"member": "BaPtP (P2_13)", "note": "In HSE06 the program warned of a possible lower state, with a gap or unpaired spins, though true metals can get that warning too. None was searched for. The mean Hall coefficient's sign depends on the scattering: r²SCAN's for equal paths is the opposite of that for equal times, and so may be wrong.", "r²SCAN": -5.6, "PBEsol": -2.38, "LAK": -7.38, "HSE06": -6.03, "r²SCAN with spin–orbit coupling": -12.6}, {"member": "BaPtAs (P2_13)", "note": "Dispersion may matter to its structure, and was left out, so any weakly bound layers or chains may lie too far apart. The mean Hall coefficient's sign depends on the scattering: r²SCAN's for equal paths is the opposite of that for equal times, and so may be wrong.", "r²SCAN": -1.69, "PBEsol": 2.8, "LAK": -3.6, "HSE06": -2.54, "r²SCAN with spin–orbit coupling": -7.22}], "agreement": {"margin": 0.05, "all methods": {"on_each_member's_sign": {"agree": 2, "disagree": 1}, "on_each_pair's_order": {"agree": 3, "disagree": 0}}, "PBEsol against r²SCAN": {"on_each_member's_sign": {"agree": 2, "disagree": 1}, "on_each_pair's_order": {"agree": 3, "disagree": 0}, "mean_difference": 2.84, "mean_absolute_difference_as_percent_of_the_mean_size": 42.4, "mean_absolute_difference_in_changes_between_members_as_percent_of_their_mean_size": 20.1}, "LAK against r²SCAN": {"on_each_member's_sign": {"agree": 3, "disagree": 0}, "on_each_pair's_order": {"agree": 3, "disagree": 0}, "mean_difference": -1.26, "mean_absolute_difference_as_percent_of_the_mean_size": 18.9, "mean_absolute_difference_in_changes_between_members_as_percent_of_their_mean_size": 9.8}, "HSE06 against r²SCAN": {"on_each_member's_sign": {"agree": 3, "disagree": 0}, "on_each_pair's_order": {"agree": 3, "disagree": 0}, "mean_difference": -1.09, "mean_absolute_difference_as_percent_of_the_mean_size": 16.3, "mean_absolute_difference_in_changes_between_members_as_percent_of_their_mean_size": 8.5}, "r²SCAN with spin–orbit coupling against r²SCAN": {"on_each_member's_sign": {"agree": 3, "disagree": 0}, "on_each_pair's_order": {"agree": 3, "disagree": 0}, "mean_difference": -4.91, "mean_absolute_difference_as_percent_of_the_mean_size": 73.3, "mean_absolute_difference_in_changes_between_members_as_percent_of_their_mean_size": 26.1}}}, {"quantity": "the transverse magnetoresistance at 295 K, in 10 T and for a path of 10 nm, in %", "methods_and_checks": ["Plane-wave PAW DFT, on perfect crystals at zero pressure, some of which may really be disordered, or stable only at another pressure or temperature. The main method is r²SCAN. Every method takes the main one's 0 K lattice. The transport is semiclassical, and the scattering isn't calculated: all states are assumed to have equal paths. It's a mean over three axes at right angles, and has no lab check."], "members": [{"member": "BaPtSi (P2_13)", "r²SCAN": 0.87, "PBEsol": 0.9, "LAK": 0.87, "HSE06": 0.95, "r²SCAN with spin–orbit coupling": 1.3}, {"member": "BaPtP (P2_13)", "note": "In HSE06 the program warned of a possible lower state, with a gap or unpaired spins, though true metals can get that warning too. None was searched for.", "r²SCAN": 2.3, "PBEsol": 2.2, "LAK": 2.3, "HSE06": 2.6, "r²SCAN with spin–orbit coupling": 2.1}, {"member": "BaPtAs (P2_13)", "note": "Dispersion may matter to its structure, and was left out, so any weakly bound layers or chains may lie too far apart.", "r²SCAN": 3.1, "PBEsol": 3.0, "LAK": 3.1, "HSE06": 3.4, "r²SCAN with spin–orbit coupling": 2.8}], "agreement": {"margin": 0.01, "all methods": {"on_each_member's_sign": {"agree": 3, "disagree": 0}, "on_each_pair's_order": {"agree": 3, "disagree": 0}}, "PBEsol against r²SCAN": {"on_each_member's_sign": {"agree": 3, "disagree": 0}, "on_each_pair's_order": {"agree": 3, "disagree": 0}, "mean_difference": -0.0567, "mean_absolute_difference_as_percent_of_the_mean_size": 3.7, "mean_absolute_difference_in_changes_between_members_as_percent_of_their_mean_size": 5.8}, "LAK against r²SCAN": {"on_each_member's_sign": {"agree": 3, "disagree": 0}, "on_each_pair's_order": {"agree": 3, "disagree": 0}, "mean_difference": 0.0, "mean_absolute_difference_as_percent_of_the_mean_size": 0.0, "mean_absolute_difference_in_changes_between_members_as_percent_of_their_mean_size": 0.0}, "HSE06 against r²SCAN": {"on_each_member's_sign": {"agree": 3, "disagree": 0}, "on_each_pair's_order": {"agree": 3, "disagree": 0}, "mean_difference": 0.227, "mean_absolute_difference_as_percent_of_the_mean_size": 10.8, "mean_absolute_difference_in_changes_between_members_as_percent_of_their_mean_size": 9.9}, "r²SCAN with spin–orbit coupling against r²SCAN": {"on_each_member's_sign": {"agree": 3, "disagree": 0}, "on_each_pair's_order": {"agree": 3, "disagree": 0}, "mean_difference": -0.0233, "mean_absolute_difference_as_percent_of_the_mean_size": 14.8, "mean_absolute_difference_in_changes_between_members_as_percent_of_their_mean_size": 32.7}}}]}